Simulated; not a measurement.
{"formula": "CrZn7", "space_group": "Fm-3m", "property": "Bader charges", "method": {"name": "r²SCAN, with Bader's analysis of the density", "program": "our DFT code", "known_error": "In our tests on over 100 crystals, our DFT code's and VASP's mean charges of an element differed by 0.01 e in the median, and by about 0.3 e at most, in perchlorates, where our DFT code's match a calculation with all the electrons."}, "notes": ["Sites are numbered by element in the order of the structure's list, and are given only where an element's atoms differ by 0.05 e or more.", "A Bader charge is not an oxidation state: in a salt it's usually smaller, and in an alloy it also counts how the atoms share the space.", "Our own script averages the atoms' charges, and gives any maximum of the density on a bond between two like atoms of a non-metal or metalloid to those atoms.", "Electrons between the atoms, as in an electride, count as an atom's unless the density has a maximum there.", "The remaining notes are on the crystal's structure and ground state.", "r²SCAN puts the magnetic metals Cr, Fe and Co too low in energy beside many of their compounds, so one that has been made can seem unstable, most of all where that element is among its competing phases.", "r²SCAN can give a metal moments that are too large, or that the real one lacks, and can choose the wrong order."], "caution": "The crystal's structure or ground state is in some doubt; see the notes after the results.", "values": {"mean_charges_e": {"Cr": 0.55, "Zn": -0.08}, "charges_of_unlike_sites_e": {"Zn1": 0.09, "Zn2": -0.11}, "mean_basin_volumes_Å3": {"Cr": 12.7, "Zn": 14.3}}, "structure": {"cell": {"a": 7.678}, "sites": [["Cr", "4a", 0, 0, 0], ["Zn", "4b", 0.5, 0.5, 0.5], ["Zn", "24d", 0, 0.25, 0.25]], "relaxed_in": "r²SCAN", "starting_structure": "a calculated one, made by putting other elements into a structure from the Materials Project or the Crystallography Open Database and relaxing it with the learned potential PET-OMat"}, "ground_state": {"method": "r²SCAN", "program": "our DFT code", "energy_above_hull_meV_per_atom": 41, "magnetic_order": "antiferromagnetic"}, "notes_on_the_results": {"notes": ["The remaining notes are on the crystal's structure and ground state.", "In its magnetic order, a distortion strains the crystal by up to 1.9%, which is averaged out in the structure that is given."]}, "run_times": {"this_property": ["Our DFT code, r²SCAN single point with Bader charges (16 atoms, 392 k-points, spin-polarised): 23 s on 16 vCPUs (AMD EPYC)."]}}